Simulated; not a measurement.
{"formula": "Tl2GaTiCl6", "space_group": "P-1", "property": "magnetic ground state among collinear orders", "method": {"name": "r²SCAN+U+rVV10 (U = 1.4 eV on Ti)", "program": "dft", "known_error": "On oxides and halides with a U in our tests, it told rightly whether a magnet has a net moment or is an antiferromagnet in 158 of 184, missed measured ordered moments by 0.3 μB on average, and gave an order to 10 of 11 that really have none. Its competing phases and elements may have used any of our builds. Put on one zero, their energies agreed within 0.13 meV per atom in nine of ten, but about one magnetic run in fifty ended in another state."}, "notes": ["The moments are spins alone, and a site's is that within a sphere whose radius is about 0.4 of its atom's shortest bond.", "The values with spin–orbit coupling rest on a further run, with no atom moved and the spins started along c. All the others leave it out.", "In our tests on five chlorides and bromides, the gap in r²SCAN with a U was up to 1.5 eV too narrow.", "A U can give moments to a compound with one d electron that really has none, as it does the metal SrVO₃, and VO₂, whose ions really pair.", "With a U, an order of the d orbitals can distort a crystal far more than it really does."], "caution": "Some of these results are doubtful; see the notes after them.", "values": {"magnetic_order": "ferromagnetic", "kind_of_order_is_decided_in_this_method": false, "net_moment_μB_per_formula_unit": 1.0, "magnetisation_T": 0.043, "site_moments_μB": {"Ti": 0.83}, "with_spin_orbit": {"sizes_of_spin_moments_μB": {"Ti": 0.83}, "net_spin_moment_μB_per_formula_unit": 1.0}, "without_it_on_the_same_k_points": {"sizes_of_spin_moments_μB": {"Ti": 0.83}, "net_spin_moment_μB_per_formula_unit": 1.0}, "list_of_orders": [{"order": "spins opposed in none of the Ti–Ti pairs at 6.91 Å, all at 6.97 Å and none at 7.02 Å", "energy_meV_per_magnetic_atom": -0.2}, {"order": "spins opposed in all of the Ti–Ti pairs at 6.91 Å, none at 6.97 Å and none at 7.02 Å", "energy_meV_per_magnetic_atom": -0.2}, {"order": "spins opposed in all of the Ti–Ti pairs at 6.91 Å, all at 6.97 Å and none at 7.02 Å", "energy_meV_per_magnetic_atom": -0.1}, {"order": "spins opposed in none of the Ti–Ti pairs at 6.91 Å, none at 6.97 Å and all at 7.02 Å", "energy_meV_per_magnetic_atom": 0.0}, {"order": "parallel spins", "energy_meV_per_magnetic_atom": 0}]}, "structure": {"cell": {"a": 6.913, "b": 6.966, "c": 7.02, "alpha": 66.08, "beta": 66.27, "gamma": 66.27}, "sites": [["Tl", "2i", 0.2518, 0.2426, 0.2542], ["Ga", "1a", 0, 0, 0], ["Ti", "1h", 0.5, 0.5, 0.5], ["Cl", "2i", 0.1862, 0.3543, 0.6958], ["Cl", "2i", 0.2966, 0.8115, 0.6508], ["Cl", "2i", 0.3559, 0.708, 0.1883]], "relaxed_in": "r²SCAN+U+rVV10 (U = 1.4 eV on Ti)", "starting_structure": "a calculated one from the Alexandria database"}, "ground_state": {"method": "r²SCAN+U+rVV10", "program": "dft", "energy_above_hull_meV_per_atom": 62}, "notes_on_the_results": {"notes": ["By their coarse meshes of k-points, the list's energies can be several meV off.", "The lowest orders that were compared lie within 1 meV per magnetic atom of each other, so in this method the crystal would order only below about 10 K, if at all, unless other pairs of spins couple more strongly.", "The crystal's relaxation began in space group R-3 with 10 atoms in the primitive cell, and didn't keep that symmetry.", "The magnetic order is undecided, since the lowest states are too close to rank with confidence. One of them has opposed spins and no net moment, and the values are for another.", "No state is clearly lower than this one, of those found from nine collinear starts. The list's distances and energies, per Ti, are from rougher runs with fewer k-points, on the structure relaxed from parallel spins. With the full k-points, and relaxed only where that promised a gain, the best other state lies 0.3 meV per Ti lower. That is so slight that parallel spins are shown by convention. The gap depends on the order: in r²SCAN+U+rVV10 and on the same k-points, another state, with opposed spins and no net moment, has a gap that is 0.11 eV wider. In the rougher runs, an opposed order at +0.1 meV per Ti has a gap in r²SCAN+U+rVV10 that is 0.21 eV wider than parallel spins'. The list leaves out further states, from 0.0 up.", "The electrons with a U may settle in several states, and this is the lowest that a search found in this cell. The orbitals with a U have less symmetry than the starting structure, and the atoms were free to follow. A run that starts from free atoms' orbitals, with high parallel spins, ends instead in a metal. That lies 39 meV per atom above the lowest state that a search of the orbitals finds, with both on a starting guess that a learned potential had relaxed and DFT hadn't."]}}